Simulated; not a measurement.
{"formula": "K2Y2NpSe6", "space_group": "C2/m", "property": "Mössbauer parameters", "of": {"nucleus": "237Np"}, "method": {"name": "r²SCAN+rVV10", "program": "dft", "known_error": "In our tests its isomer shifts missed 6 measured ones by 6 mm/s on average, of a range of 92."}, "notes": ["The parameters are for atoms at rest. They are calculated with harder PAW data than usual. Velocities are for the γ ray of 59.54 keV. The coupling is eQVzz, for the ground level's tabulated quadrupole moment Q of +3886 mb (Stone, IAEA, INDC(NDS)-0833, 2021).", "The isomer shift is against NpAl₂, from the density at the nucleus by a straight line that is fitted to the measured shifts of 6 sites. So few sites, of which only one is in a metal, make the known error itself unsure. The one of Np(VI) was missed by 16 mm/s when it was left out of the fit. We haven't compared this nucleus's calculated couplings with measured ones.", "Spin–orbit coupling is left out, which can move the gradients at and beside Np. In our tests it moved some heavy elements' by next to nothing, and Bi's in Bi₂Se₃ by over half.", "The gradients are those of the magnetic state, whose order, uneven filling of the orbitals or slight distortion can give a site a gradient or an asymmetry that the structure's symmetry forbids.", "The remaining notes are on the crystal's structure and ground state.", "A partly filled 5f shell has several states in r²SCAN, and a calculation can end in one that is up to 0.1 eV per atom above the lowest, with another gap and another ranking of the magnetic orders.", "The ground state's moments on neptunium are the spins alone, without the orbital moments that spin–orbit coupling brings. The real moments on neptunium, and their order, may be quite different, or they may vanish.", "r²SCAN puts the filled 5f levels of neptunium too high and the empty ones too low, so the real gap may be much wider than r²SCAN's.", "With spin–orbit coupling a gap in r²SCAN+rVV10 is usually too narrow, so it needn't be nearer the real one than the gap without.", "r²SCAN+rVV10 can choose the wrong magnetic order, or give one to a crystal that really has none."], "caution": "The crystal's structure or ground state is in some doubt; see the notes after the results.", "values": {"sites": {"Np": {"isomer_shift_mm_per_s": -1, "quadrupole_coupling_mm_per_s": null}}}, "structure": {"cell": {"a": 7.175, "b": 12.411, "c": 8.04, "beta": 107.49}, "sites": [["K", "4g", 0, 0.1684, 0], ["Y", "4h", 0, 0.3335, 0.5], ["Np", "2c", 0, 0, 0.5], ["Se", "4i", 0.2602, 0, 0.296], ["Se", "8j", 0.2335, 0.1647, 0.7044]], "relaxed_in": "r²SCAN+rVV10", "starting_structure": "a calculated one from the Alexandria database"}, "ground_state": {"method": "r²SCAN+rVV10", "program": "dft", "energy_above_hull_meV_per_atom": 22, "magnetic_order": "antiferromagnetic"}, "notes_on_the_results": {"notes": ["At Np the calculation gives a quadrupole coupling eQVzz of +16.74 mm/s, from Vzz = +8.55 at 54° to its shortest bond (to Se) and η = 0.25, with Vzz in 10²¹ V/m².", "No quadrupole coupling is given as a value, since the f shell may be partly filled, and this calculation can't be relied on for which of its orbitals are filled.", "No hyperfine field is given, since at Np it usually comes mostly from the 5f electrons' orbital moment, which needs spin–orbit coupling.", "The remaining notes are on the crystal's structure and ground state.", "The ground state's band edges weren't searched for again with spin–orbit coupling, so its gap with that may be too wide."]}, "run_times": {"this_property": ["r²SCAN+rVV10 single point with electric field gradients (22 atoms, 64 k-points, spin-polarised, 800 eV cutoff): 16 min on 32 vCPUs (Intel Xeon)."]}}